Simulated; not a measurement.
{"formula": "NiAgZn2", "space_group": "R-3m", "property": "electric field gradients and quadrupole couplings", "method": {"name": "r²SCAN", "program": "our DFT code", "known_error": "In our tests on 74 crystals, 83 quadrupole couplings of various elements lay typically 10% from the measured ones, and within 25% four times in five, though small ones can be far off."}, "notes": ["The gradients are for atoms at rest. Vzz is the tensor's principal value of largest size. A coupling is the size of eQVzz/h, for the isotope's tabulated quadrupole moment Q (Stone, IAEA, INDC(NDS)-0833, 2021).", "The gradient at Ni is less sure than the known error says. In our repeats of gradients over 0.3 × 10²¹ V/m² that passed our other checks, our DFT code's and VASP's sizes differed by over a quarter at 17 of 48 sites of Ni and 12 of 44 of Ir, against 4% of all others."], "caution": "Some of these results are doubtful; see the notes after them.", "structure": {"cell": {"a": 2.757, "c": 25.205}, "sites": [["Ni", "3a", 0, 0, 0], ["Ag", "3b", 0, 0, 0.5], ["Zn", "6c", 0, 0, 0.2584]], "relaxed_in": "r²SCAN", "starting_structure": "a calculated one from the Alexandria database"}, "values": {"sites": {"Ni": {"Vzz_1e21_V_per_m2": 1.85, "asymmetry": 0.0, "isotope": "61Ni", "quadrupole_coupling_size_MHz": 7.25, "highest_NQR_line_MHz": 3.62}, "Ag": {"Vzz_1e21_V_per_m2": 5.25, "asymmetry": 0.0}, "Zn": {"Vzz_1e21_V_per_m2": -2.95, "asymmetry": 0.0, "Vzz_axis": "along c", "isotope": "67Zn", "quadrupole_coupling_size_MHz": 8.7, "highest_NQR_line_MHz": 2.61}}}, "ground_state": {"method": "r²SCAN", "program": "our DFT code", "energy_above_hull_meV_per_atom": 122, "magnetic_order": "none"}, "notes_on_the_results": {"notes": ["At Ni and Ag, a coarser mesh of k-points may change the gradient by up to a quarter, or by 0.04 × 10²¹ V/m² where it is small."]}, "run_times": {"this_property": ["Our DFT code, r²SCAN single point with electric field gradients, 2 runs (4 atoms): 10 s (8,192 k-points) and 58 s (21,296 k-points) on 16 vCPUs (Intel Xeon)."]}}